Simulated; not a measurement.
{"formula": "HfTiO4", "space_group": "P2/c", "property": "point defect", "of": {"defect": "Dy on Hf's site"}, "method": {"name": "HSE06 supercell at one k-point, with the atoms held where r²SCAN left them after a search in PBEsol, and corrected for its size, with the 4f electrons of Dy held in the core, as many as Dy³⁺ has", "program": "VASP 6.6.1, with our DFT code for the band gap and the permittivities, and pydefect 0.10.1 for the correction", "known_error": "This sort of defect wasn't checked systematically, but donors' levels deeper than 0.1 eV were 0.3 eV from measured ones on average, and anion vacancies' 0.5 eV; any level at which the 4f shell of Dy gains or loses an electron is missing, and so is any charge that needs one; it binds localised holes less deeply than our study in r²SCAN, by up to 2 eV in the widest gaps."}, "notes": ["Charges from +3 to −1 were calculated, in a supercell of 96 atoms whose images lie 10.3 Å apart. There, at one mean-value k-point, away from Γ, VASP relaxed 14 defect structures with PBEsol, and then, with r²SCAN, the best at each charge that the defect held. A relaxation stops, often at its first step in the second functional, once it is predicted to gain under 4 meV more in the first or 8 meV in the second, and that gain is counted. One that runs out of steps may have up to 50 meV left. The size correction (after Kumagai and Oba) uses a static permittivity of 19 to 44 by axis.", "VASP then ran HSE06 on four of the defect's structures and on the perfect cell, with the atoms held. Those are the states that were stable in r²SCAN or might become so, and the hybrid hasn't tested any other charge. The valence-band top is the perfect cell's highest level, moved by r²SCAN's step from its k-point to the true top, and the gap of 4.8 eV is HSE06's by our DFT code. These values leave out spin–orbit coupling, which hardly changes the ground state's gap.", "The 4f electrons of Dy are held in the core, so any band edge, level or trapping that they would bring is left out.", "Only the nearest neighbours are listed, so longer bonds may be left out.", "In such a compound of Ti, HSE06's gap may be too wide as well as too narrow, and the levels' depths err with it.", "The remaining notes are on the crystal's structure and ground state.", "In a wide-gap oxide of Ti, V, Nb, Ta, Mo or W, the gap in r²SCAN is typically 0 to 15% below the measured edge of absorption, by our tests."], "caution": "Some of these results are doubtful; see the notes after them.", "values": {"host_band_gap_eV": 4.83, "stable_charges": null, "transition_levels": [{"charges": "+2/-1", "above_valence_band_eV": null, "below_conduction_band_eV": null}]}, "structure": {"cell": {"a": 4.884, "b": 5.163, "c": 5.021, "beta": 97}, "sites": [["Hf", "2e", 0, 0.2369, 0.25], ["Ti", "2f", 0.5, 0.6971, 0.25], ["O", "4g", 0.2377, 0.0764, 0.5902], ["O", "4g", 0.2544, 0.4355, 0.9944]], "relaxed_in": "r²SCAN", "starting_structure": "a calculated one from the Alexandria database"}, "ground_state": {"method": "r²SCAN", "program": "our DFT code", "energy_above_hull_meV_per_atom": 17, "magnetic_order": "none"}, "notes_on_the_results": {"notes": ["The study in r²SCAN has these doubts. The closed shell at a charge of +1 came out unstable beside a stable open one, from whose structure it wasn't started. So a lower form or spin of it may have been missed, and its energy and levels aren't settled. By this method a hole also traps itself in the perfect crystal, by 0.46 eV, so no more than the rest of its depth binds it to the defect. The hybrid ran only on its structures, so a level beside a charge of +1 isn't settled here either.", "As the Fermi level rises through the gap, the defect's charge seems to go from +2 to −1. (+2/−1) isn't settled, and came out 0.63 eV above the valence-band top and 4.20 eV below the conduction-band bottom. It takes more than one electron at once (negative U), and there the charge +1 lies 0.40 eV higher and 0 lies 0.03 eV higher.", "Counting from the valence-band top, the study from r²SCAN's energies, in the same gap, has (+2/0) at 0.44 eV; (0/−1) at 0.62 eV. That study's energy at a charge of 0 isn't plain r²SCAN's, whose self-interaction tends to spread a carrier. The trapped hole's energy is taken from its orbital, as calculated in the same structure without that carrier. Not all of that study's levels are settled.", "At a charge of −1, it has 8 O at 2.25 to 2.44 Å, where Hf had 8 O at 2.11 to 2.35 Å. At a charge of +2, with one unpaired electron and 89% of the atoms' spin on two O, it has 8 O at 2.15 to 2.35 Å, where Hf had 8 O at 2.11 to 2.35 Å, and lies 0.4 Å off the site, and two O have formed a bond of 1.36 Å.", "At a charge of +2, HSE06 leaves a force of 1.9 eV/Å, net of any in the perfect cell, on an atom, so that state might gain up to some tenths of an eV by relaxing. With self-interaction taken out, the study in r²SCAN traps a hole 0.62 eV from the valence-band top, at a charge of 0. Methods can differ by half an eV or more on such a carrier, even on one structure."]}, "run_times": {"this_property": ["Our DFT code, r²SCAN single point (12 atoms, 90 k-points): 10 s on 4 vCPUs (AMD EPYC).", "Our DFT code, HSE06 single point with band energies (12 atoms, 40 k-points, bands at 5 k-points): 46 s on 16 vCPUs (AMD EPYC).", "Our DFT code, r²SCAN single point with band energies (12 atoms, 160 k-points, bands at 4 k-points): 12 s on 4 vCPUs (AMD EPYC).", "Our DFT code, r²SCAN DFPT Γ-point phonons, permittivity and Born charges with their ground state (12 atoms, 90 k-points, further k-points of its own for the field's response): 23 s on 16 vCPUs (AMD EPYC).", "pydefect, finite-size charge corrections, 25 runs: 2 to 5 s each on 4 vCPUs, summing to 72 s.", "Its runs, timed or not, include those on the perfect crystal, and the semilocal search for the defect's structures."]}}